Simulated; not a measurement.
{"formula": "Mg4TiIn5", "space_group": "P4/mmm", "property": "magnetic moments under pressure", "method": {"name": "r²SCAN, from cells of slightly less and more volume with the shape and atoms relaxed, at 0 K", "program": "dft", "known_error": "In our tests of r²SCAN on three strongly magnetic metals, the net moment's fall with pressure was within 12% of the measured one in two of them, but three times too small in YFe₂, and in 29 crystals whose d ln m/d ln V was 1 or more, another meta-GGA found no magnetic order in half, and typically differed by a factor of two in the rest."}, "notes": ["The remaining notes are on the crystal's structure and ground state.", "r²SCAN can give a metal moments that are too large, or that the real one lacks, and can choose the wrong order."], "structure": {"cell": {"a": 3.146, "c": 22.079}, "sites": [["Mg", "2g", 0, 0, 0.1943], ["Mg", "2g", 0, 0, 0.3986], ["Ti", "1a", 0, 0, 0], ["In", "1d", 0.5, 0.5, 0.5], ["In", "2h", 0.5, 0.5, 0.0933], ["In", "2h", 0.5, 0.5, 0.2967]], "relaxed_in": "r²SCAN", "starting_structure": "a calculated one from the Alexandria database"}, "values": {"log_moment_slope_with_log_volume": 1.64, "hydrostatic_bulk_modulus_GPa": 54.4}, "ground_state": {"method": "r²SCAN", "program": "dft", "energy_above_hull_meV_per_atom": 39, "magnetic_order": "antiferromagnetic"}, "notes_on_the_results": {"notes": ["With 2% less and more volume (steps of 0.02 in ln V), and the shape and atoms relaxed, in the same magnetic order, the pressure changes by +1.14 and −1.04 GPa, which is a bulk modulus of 54.4 GPa. Each 1% of volume changes a by 0.33% and c by 0.34%.", "The integral of the spin density's size, which is 0.14 μB per atom, changes by −3.37% when squeezed and by +3.19% when stretched, so d ln m/d ln V is 1.64."]}, "run_times": {"this_property": ["r²SCAN relaxation in a fixed cell, 8 runs (20 atoms, 208 k-points, spin-polarised, 3 steps): 27 to 53 s each on 16 vCPUs (AMD EPYC), summing to 5.7 min."]}}